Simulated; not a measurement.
{"property": "adsorption energy", "adsorbate": "AsH3", "adsorbate_name": "arsine", "adsorbate_formula": "H3As", "surface": "bare MgO(100)", "series": ["Adsorption of the hydrides of Ge, As, Se and Br on bare MgO(100), changing the element", "Adsorption of the hydrides of group 15 on bare MgO(100), changing the element", "Adsorption of AsH3 on bare oxides, changing the oxide"], "definition": "The energy of the slab with one adsorbate, less those of the relaxed clean slab and the free adsorbate, so that a negative one means binding. It has no zero-point, thermal or spin–orbit term.", "method": "Plane-wave PAW DFT, with a dipole correction and Gaussian smearing of 0.01 eV, extrapolated to none. r²SCAN+rVV10 relaxed the slabs at a cutoff of 570 eV with the Γ point. rev-vdW-DF2, RPBE-D3, HSE06-D3 and ωB97M-V are self-consistent single points on those structures, at 510 eV (570 for ωB97M-V). D3 is the dftd3 library's, with zero damping for RPBE and Becke–Johnson damping for HSE06. The free adsorbate is in a box, at Γ. The DFT code's cutoffs are the middle of a smooth edge, and its single points have its search for lower electronic states. The slab's runs have no spin, and that with the adsorbate was tested for a magnetic state.", "slab": "The slab was cut from the bulk crystal, with 3 planes, of which the lowest is held. Its back is bare and relaxed. Its cell has 48 Mg and 48 O, and one adsorbate on one side, which is 0.71 per nm².", "search": "The learned potential PET-MAD with D3 proposed poses from 80 starts and 48 further moves. DFT took a few steps in 10 trials, and went on to relax 4. The search was for the whole molecule, and didn't look for its reactions, whose products may lie much lower. Starts were put in contact, so a barrier may lie between the gas and a structure here.", "known_errors": "Against 25 measured energies of small molecules on bare MgO, TiO₂ and ZnO, r²SCAN+rVV10 passed our check. It missed them by 0.12 eV on average (20% of their mean), always binding too strongly, and changes between like cases by 0.08 eV (23%). The other methods' errors in the energies were 9% in rev-vdW-DF2, 17% in RPBE-D3, 24% in HSE06-D3 and 19% in ωB97M-V. None of those adsorbates had As, so this case counts as unchecked. In 76 adsorptions of molecules on silicon and, less often, its oxide and nitride, mostly weak ones, the mean differences from our values corrected to CCSD(T) were 8% (0.05 eV) for r²SCAN+rVV10, 10% for rev-vdW-DF2, 12% for ωB97M-V, 15% for RPBE-D3 and 17% for HSE06-D3. In 70 random cases, two searches that were at least as thorough as this one differed by over 0.05 eV in five (by up to 1.2 eV, or about 50%), and in a sixth only one of them found a minimum with the molecule whole. So a lower structure is missed in a few per cent or more. In 25 cases, 1.3 to 2 times the area moved the energy by 0.02 eV on average (1%), and 0.19 at most. In 27 cases on nine crystalline faces, a slab half as thick again moved it by 0.01 eV on average (1%) and 0.08 at most, but on rutile TiO₂(110) the thickness moved it by up to 0.3 eV (12%).", "adsorption_energy_eV": {"r²SCAN+rVV10": -0.32, "rev-vdW-DF2": -0.24, "RPBE-D3": -0.4, "HSE06-D3": -0.49, "ωB97M-V": -0.33}, "agreement": "The 5 functionals agree on the sign. They span 0.25 eV, or 78% of r²SCAN+rVV10's value.", "in_r²SCAN+rVV10": {"geometry": {"about": "A bond here is a distance within 0.4 Å of the sum of two covalent radii, or 0.3 Å with H, and a partial one within about 0.7 Å.", "binding": "Its As is near enough to the surface's Mg for a long or partial bond.", "bonds_to_the_surface": {"adsorbate As (which had bonds to 3 H) to surface Mg (which had bonds to 5 O)": {"ang": [3.02], "bond_index_ICOBI": [0.07]}}, "height_of_its_lowest_As_over_the_outermost_Mg_and_O_ang": 2.89, "its_most_changed_bonds_free_and_adsorbed_ang": {"As–H": [[1.516, 1.523], [1.516, 1.515], [1.516, 1.515]]}, "angles_free_and_adsorbed_deg": {"at its bonded As": [[91.4, 91.4, 91.5], [92.7, 92.7, 92.7]]}, "largest_move_in_the_slab_but_for_H_ang": {"Mg": 0.03}, "shortest_distance_to_its_periodic_images_ang": 10.23}, "parts_of_the_energy_eV": {"straining_the_slab": 0.01, "straining_the_adsorbate": 0.0, "joining_the_two_in_those_shapes": -0.33}, "rVV10's_term_within_the_whole_eV": -0.14, "bader_charges_e": {"net_on_the_adsorbate's_atoms": -0.03, "at_its_closest_bonds_before_and_after": {"adsorbate As (which had bonds to 3 H)": [0.75, 0.74], "surface Mg (which had bonds to 5 O)": [1.74, 1.74]}}, "dipole_of_the_free_adsorbate_debye": 0.24, "shift_of_the_vacuum_level_on_adsorption_eV": -0.07, "vibrations": {"about": "Harmonic and unscaled. The slab is fixed. Modes against the surface are rough, and those under 100 cm⁻¹ aren't listed.", "free_per_cm": [2204, 2204, 2187, 1021, 1020, 929], "adsorbed_per_cm": [2203, 2193, 2153, 1013, 1002, 929, 251, 217, 153], "change_of_zero_point_energy_on_adsorption_eV": 0.04}, "structure": {"about": "In Å, from the slab's nearest atom, with z along the outward normal.", "cell_ang": [[11.866, 0.0, 0.0], [0.0, 11.866, 0.0], [0.0, 0.0, 21.0]], "adsorbate": ["As -0.67 0.67 2.87", "H -0.46 0.45 4.36", "H -0.63 2.17 3.01", "H -2.18 0.62 3.01"], "nearest_atoms_of_the_slab": ["Mg 0.00 0.00 0.00", "O -1.50 1.50 0.01", "Mg -2.98 0.00 -0.04", "Mg -0.01 2.98 -0.04", "O -1.50 -1.48 0.00", "O 1.48 1.50 0.00", "O -4.46 1.49 0.01", "O -1.49 4.46 0.01", "Mg -2.98 2.98 -0.04", "O 1.48 -1.48 0.00"]}}, "orbital_levels_from_the_vacuum_eV": {"about": "A thin slab's edges differ from a thick crystal's, and may be those of either face. An empty level within 1.2 eV of the vacuum is left out.", "r²SCAN+rVV10": {"clean_slab_over_the_whole_zone": {"highest_filled": -5.45, "lowest_empty": -1.36}, "free_adsorbate": {"highest_filled": -7.06}, "with_the_adsorbate_on_the_mesh": {"highest_filled": -5.38, "lowest_empty": -1.34, "shares_of_those_on_the_adsorbate": [0.0, 0.15]}}, "HSE06": {"clean_slab_over_the_whole_zone": {"highest_filled": -6.1, "lowest_empty": -1.22}, "free_adsorbate": {"highest_filled": -7.54}, "with_the_adsorbate_on_the_mesh": {"highest_filled": -6.05, "lowest_empty": -1.23, "shares_of_those_on_the_adsorbate": [0.0, 0.22]}}}, "runs_below": "They are those on the slab with its adsorbate, and any that ran out of memory. The references' had like inputs, and are left out with their warnings. The first steps were stopped after six on purpose, which the DFT code can call a failure.", "run_times": ["search for poses with the learned potential PET-MAD-S 1.6.0 and D3 (100 atoms): 655 s on 16 vCPUs (Intel Xeon).", "r²SCAN+rVV10 first steps from several poses in the DFT code, 3 runs (100 atoms): 181 to 265 s each on 8 vCPUs (AMD EPYC, Intel Xeon).", "r²SCAN+rVV10 relaxation, 3 runs (100 atoms): 68 to 146 s each on 8 vCPUs (AMD EPYC, Intel Xeon).", "r²SCAN+rVV10 forces at displaced structures, for vibrations, in the DFT code (100 atoms): 999 s on 8 vCPUs (Intel Xeon).", "r²SCAN+rVV10 single point (100 atoms): 362 s on 8 vCPUs (Intel Xeon).", "rev-vdW-DF2 and RPBE single points (100 atoms): 28 s on 8 vCPUs (AMD EPYC).", "HSE06 single point (100 atoms): 289 s on 8 vCPUs (AMD EPYC).", "ωB97M-V single point (100 atoms): 821 s on 8 vCPUs (AMD EPYC)."]}